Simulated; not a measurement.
{"formula": "Y2Bi", "space_group": "P4/nmm", "property": "orbital make-up of the electronic states", "method": {"name": "r²SCAN+rVV10, with Löwdin's projections of the states", "program": "our DFT code", "known_error": "In our tests on 61 crystals, our DFT code and VASP agreed within 0.05 eV on a centre and 1 point on a share nine times in ten, but another choice of orbitals often changes a share by 10 to 60% of itself, and typically moves a centre by 0.1 eV, or by 0.3 for an early metal's d and 0.7 for a metal's p."}, "notes": ["Our DFT code projects the states on free atoms' orbitals, made orthogonal by Löwdin's method, and our own script averages over energy, so counts and shares are approximate.", "A shell's centre is the mean energy of the middle 80% of its filled states, over all its element's atoms, and its marks are the means around their 10% and 90% points. Its count includes its share of the bonds, so a formally empty shell has one too.", "Energies are from the Fermi level, and states are counted down to −17 eV. A shell may have gaps between its marks, so its centre is a mean and needn't be a level. Weight in a distant band can pull a mark far out, and the centre too.", "Densities of states are of both spins, and are converged to about 5%, except beside narrow peaks and in dips. Those at the Fermi level are averaged over about 0.1 eV, so beside a steep edge they take in its tail.", "The rest of the states lies in shells that aren't named, such as most elements' outer s, or in no orbital, as between the atoms. Most metals' empty p shells aren't projected on, so their neighbours' counts and shares take in part of that weight.", "The d shell of Y is wide enough to take in part of the neighbours' states, so its weight in the filled states and at the Fermi level can be too high.", "These states are calculated without spin–orbit coupling, which would split Bi 6p."], "caution": "The crystal's structure or ground state is in some doubt; see the notes after the results.", "structure": {"origin_choice": 2, "cell": {"a": 4.529, "c": 8.587}, "sites": [["Y", "2a", 0.75, 0.25, 0], ["Y", "2c", 0.25, 0.25, 0.3497], ["Bi", "2c", 0.25, 0.25, 0.7187]], "relaxed_in": "r²SCAN+rVV10", "starting_structure": "a calculated one from the Open Quantum Materials Database"}, "values": {"filled_shells": {"Y 4d": {"electrons_per_atom": 2.1, "centre_eV": -1.68, "lower_mark_eV": -5.5, "upper_mark_eV": -0.3}, "Bi 6s": {"electrons_per_atom": 1.6, "centre_eV": -11.48, "lower_mark_eV": -11.7, "upper_mark_eV": -10.9}, "Bi 6p": {"electrons_per_atom": 3.8, "centre_eV": -3.13, "lower_mark_eV": -4.3, "upper_mark_eV": -2.0}}, "states_at_the_fermi_level_per_eV_per_atom": 0.61, "mean_states_per_eV_per_atom_in_ranges_from_the_fermi_level": {"−1.5 to 0 eV": 0.67, "−0.3 to 0 eV": 0.66, "0 to 0.3 eV": 0.64, "0 to 1.5 eV": 0.81}, "shares_at_the_fermi_level_percent": {"Y 4d": 89, "Bi 6p": 4, "the rest": 7}, "states_at_the_fermi_level_per_eV_per_atom_of_its_element": {"Y 4d": 0.82, "Bi 6s": 0.005, "Bi 6p": 0.072}}, "ground_state": {"method": "r²SCAN+rVV10", "program": "our DFT code", "energy_above_hull_meV_per_atom": 1, "magnetic_order": "ferromagnetic", "kind_of_order_is_decided_in_this_method": false}, "notes_on_the_results": {"notes": ["Within 1.5 eV of the Fermi level the density of states, per eV and atom and averaged over about 0.1 eV, is highest (1.76) at −0.80 eV. It stays above half of that from −0.97 to −0.63 eV. Within 1.5 eV of the Fermi level it is lowest (0.098) at the lower end of that range.", "The remaining notes are on the crystal's structure and ground state.", "Learned potentials relaxed some other structures of this formula and put them higher, and DFT didn't calculate them, so one may still be lower.", "The magnetic order is undecided, since the lowest states are too close to rank with confidence. DFT often gives a metal weak moments that the real one lacks, so this one's may not be real."]}, "run_times": {"this_property": ["Our DFT code, r²SCAN+rVV10 single point with density of states (6 atoms, 256 k-points, 1,800-point k-mesh for the density of states, spin-polarised): 26 s on 16 vCPUs (AMD EPYC)."]}}